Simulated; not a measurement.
{"series": "Gases splitting across La–O in amorphous La₂Si₂O₇", "what_changes": "the gas", "about": "These values are gathered from the members' own records, and the series may have further members that aren't given here. A pair of members is compared in the methods that have both. The methods disagree on it if two put it in opposite orders, each by more than any stated margin, and it's otherwise too close to tell if one is within that margin. Signs are counted likewise. A percentage is null where the mean size is within the margin. Agreement between methods doesn't show that they're right.", "quantities": [{"quantity": "the lowest top over the free gas, in eV", "methods_and_checks": ["Plane-wave PAW DFT in VASP 6.6.1, at Γ, in periodic amorphous cells with no surface, which a learned potential quenched or annealed and DFT relaxed. The learned potential PET-MAD searched the bonds, and r²SCAN+rVV10 repeated a few. The other methods are single points at its structures. A molecule H–Y splits across a bond M–X, to give M–Y and X–H. It reacts, with no second one to help it, and energies have no zero-point term. A top is a path's highest saddle, and its barrier counts from the lowest minimum found before it, inside the film. A lowest value is among the few bonds that DFT repeated, and a typical one is a mean over about three near the potential's median. Energies over the free gas include the strain of making room in a cell of fixed volume, which a surface would spare, and which can outweigh the bonds' own energies in a dense film or for a large molecule. At a metal, Y usually ends among several cations, of which M is only one and needn't be the nearest, so a film's different bonds can give much the same products. In a silicate X may have no second Si, so that the reaction there cuts no bridge between two Si. These reactions missed our thin check against measurements: the lowest energies of reaction were about 1.1 eV (530%) too low, the measured ones lay between our lowest and typical ones, and one of three orders was wrong. In small molecules all four functionals put such tops about 0.2 eV (15%) under CCSD(T)'s, so their agreement doesn't bound the error. A typical value is also unsure by about 0.2 eV (11 to 27%), from the choice of bonds. In films with a metal, a harder search moved values by up to 0.4 eV (about half their size), and a large molecule's typical ones by far more."], "members": [{"member": "H₂", "note": "M and X stay bonded.", "r²SCAN+rVV10": 0.34, "r²SCAN": 0.47, "rev-vdW-DF2": 0.42, "PBE0-D3(BJ)": 0.33}, {"member": "NH₃", "note": "M and X stay bonded.", "r²SCAN+rVV10": -0.1, "r²SCAN": 0.22, "rev-vdW-DF2": 0.04, "PBE0-D3(BJ)": -0.04}, {"member": "H₂O", "note": "Of the 6 bonds studied, the molecule gives products that would hardly last at 1 and falls apart with no barrier once it's put there at 1. The lowest start with no barrier lies about 0.9 eV under the free gas, in r²SCAN+rVV10."}, {"member": "CH₃OH", "note": "Of the 5 bonds studied, the molecule falls apart from a start with the bond already open at 1. The lowest start from which it falls apart lies about 1.4 eV over the free gas, in r²SCAN+rVV10.", "r²SCAN+rVV10": -0.6, "r²SCAN": -0.11, "rev-vdW-DF2": -0.42, "PBE0-D3(BJ)": -0.55}, {"member": "HF", "note": "Of the 5 bonds studied, the molecule falls apart from a start with the bond already open at 1 and falls apart with no barrier once it's put there at 4. The lowest start from which it falls apart lies about 0.9 eV under the free gas, in r²SCAN+rVV10. By the potential, the molecule splits at another bond first at 6 of 24 random bonds, so it may have easier ways to react."}, {"member": "H₂S", "note": "Of the 4 bonds studied, the molecule splits at another bond first at 1. M and X stay bonded.", "r²SCAN+rVV10": -0.48, "r²SCAN": -0.06, "rev-vdW-DF2": -0.36, "PBE0-D3(BJ)": -0.53}, {"member": "HCl", "note": "Of the 6 bonds studied, the molecule falls apart with no barrier once it's put there at 5 and falls apart from a start with the bond already open at 1. The lowest start from which it falls apart lies about 0.6 eV under the free gas, in r²SCAN+rVV10. By the potential, the molecule splits at another bond first at 4 of 24 random bonds, so it may have easier ways to react."}, {"member": "HBr", "note": "Of the 6 bonds studied, the molecule falls apart with no barrier once it's put there at 5 and falls apart from a start with the bond already open at 1. The lowest start from which it falls apart lies about 0.6 eV under the free gas, in r²SCAN+rVV10."}], "agreement": {"margin": 0.1, "all methods": {"on_each_member's_sign": {"agree": 2, "disagree": 0, "too_close_to_tell": 2}, "on_each_pair's_order": {"agree": 5, "disagree": 0, "too_close_to_tell": 1}}, "r²SCAN against r²SCAN+rVV10": {"on_each_member's_sign": {"agree": 2, "disagree": 0, "too_close_to_tell": 2}, "on_each_pair's_order": {"agree": 5, "disagree": 0, "too_close_to_tell": 1}, "mean_difference": 0.34, "mean_absolute_difference_as_percent_of_the_mean_size": 89.5, "mean_absolute_difference_in_changes_between_members_as_percent_of_their_mean_size": 36.9}, "rev-vdW-DF2 against r²SCAN+rVV10": {"on_each_member's_sign": {"agree": 3, "disagree": 0, "too_close_to_tell": 1}, "on_each_pair's_order": {"agree": 5, "disagree": 0, "too_close_to_tell": 1}, "mean_difference": 0.13, "mean_absolute_difference_as_percent_of_the_mean_size": 34.2, "mean_absolute_difference_in_changes_between_members_as_percent_of_their_mean_size": 10.0}, "PBE0-D3(BJ) against r²SCAN+rVV10": {"on_each_member's_sign": {"agree": 3, "disagree": 0, "too_close_to_tell": 1}, "on_each_pair's_order": {"agree": 5, "disagree": 0, "too_close_to_tell": 1}, "mean_difference": 0.0125, "mean_absolute_difference_as_percent_of_the_mean_size": 11.2, "mean_absolute_difference_in_changes_between_members_as_percent_of_their_mean_size": 12.2}}}, {"quantity": "the barrier at the bond with the lowest top, in eV", "methods_and_checks": ["Plane-wave PAW DFT in VASP 6.6.1, at Γ, in periodic amorphous cells with no surface, which a learned potential quenched or annealed and DFT relaxed. The learned potential PET-MAD searched the bonds, and r²SCAN+rVV10 repeated a few. The other methods are single points at its structures. A molecule H–Y splits across a bond M–X, to give M–Y and X–H. It reacts, with no second one to help it, and energies have no zero-point term. A top is a path's highest saddle, and its barrier counts from the lowest minimum found before it, inside the film. A lowest value is among the few bonds that DFT repeated, and a typical one is a mean over about three near the potential's median. Energies over the free gas include the strain of making room in a cell of fixed volume, which a surface would spare, and which can outweigh the bonds' own energies in a dense film or for a large molecule. At a metal, Y usually ends among several cations, of which M is only one and needn't be the nearest, so a film's different bonds can give much the same products. In a silicate X may have no second Si, so that the reaction there cuts no bridge between two Si. These reactions missed our thin check against measurements: the lowest energies of reaction were about 1.1 eV (530%) too low, the measured ones lay between our lowest and typical ones, and one of three orders was wrong. In small molecules all four functionals put such tops about 0.2 eV (15%) under CCSD(T)'s, so their agreement doesn't bound the error. A typical value is also unsure by about 0.2 eV (11 to 27%), from the choice of bonds. In films with a metal, a harder search moved values by up to 0.4 eV (about half their size), and a large molecule's typical ones by far more."], "members": [{"member": "H₂", "note": "M and X stay bonded.", "r²SCAN+rVV10": 0.32, "r²SCAN": 0.34, "rev-vdW-DF2": 0.34, "PBE0-D3(BJ)": 0.35}, {"member": "NH₃", "note": "M and X stay bonded.", "r²SCAN+rVV10": 1.05, "r²SCAN": 1.07, "rev-vdW-DF2": 1.04, "PBE0-D3(BJ)": 1.11}, {"member": "H₂O", "note": "Of the 6 bonds studied, the molecule gives products that would hardly last at 1 and falls apart with no barrier once it's put there at 1."}, {"member": "CH₃OH", "note": "Of the 5 bonds studied, the molecule falls apart from a start with the bond already open at 1.", "rev-vdW-DF2": 0.4, "PBE0-D3(BJ)": 0.46}, {"member": "HF", "note": "Of the 5 bonds studied, the molecule falls apart from a start with the bond already open at 1 and falls apart with no barrier once it's put there at 4. By the potential, the molecule splits at another bond first at 6 of 24 random bonds, so it may have easier ways to react."}, {"member": "H₂S", "note": "Of the 4 bonds studied, the molecule splits at another bond first at 1. M and X stay bonded.", "r²SCAN+rVV10": 0.22, "r²SCAN": 0.23, "rev-vdW-DF2": 0.22, "PBE0-D3(BJ)": 0.26}, {"member": "HCl", "note": "Of the 6 bonds studied, the molecule falls apart with no barrier once it's put there at 5 and falls apart from a start with the bond already open at 1. By the potential, the molecule splits at another bond first at 4 of 24 random bonds, so it may have easier ways to react."}, {"member": "HBr", "note": "Of the 6 bonds studied, the molecule falls apart with no barrier once it's put there at 5 and falls apart from a start with the bond already open at 1."}]}, {"quantity": "the lowest energy of reaction, in eV", "methods_and_checks": ["Plane-wave PAW DFT in VASP 6.6.1, at Γ, in periodic amorphous cells with no surface, which a learned potential quenched or annealed and DFT relaxed. The learned potential PET-MAD searched the bonds, and r²SCAN+rVV10 repeated a few. The other methods are single points at its structures. A molecule H–Y splits across a bond M–X, to give M–Y and X–H. It reacts, with no second one to help it, and energies have no zero-point term. A top is a path's highest saddle, and its barrier counts from the lowest minimum found before it, inside the film. A lowest value is among the few bonds that DFT repeated, and a typical one is a mean over about three near the potential's median. Energies over the free gas include the strain of making room in a cell of fixed volume, which a surface would spare, and which can outweigh the bonds' own energies in a dense film or for a large molecule. At a metal, Y usually ends among several cations, of which M is only one and needn't be the nearest, so a film's different bonds can give much the same products. In a silicate X may have no second Si, so that the reaction there cuts no bridge between two Si. These reactions missed our thin check against measurements: the lowest energies of reaction were about 1.1 eV (530%) too low, the measured ones lay between our lowest and typical ones, and one of three orders was wrong. In small molecules all four functionals put such tops about 0.2 eV (15%) under CCSD(T)'s, so their agreement doesn't bound the error. A typical value is also unsure by about 0.2 eV (11 to 27%), from the choice of bonds. In films with a metal, a harder search moved values by up to 0.4 eV (about half their size), and a large molecule's typical ones by far more."], "members": [{"member": "H₂", "note": "M and X stay bonded.", "r²SCAN+rVV10": -0.24, "r²SCAN": -0.09, "rev-vdW-DF2": -0.13, "PBE0-D3(BJ)": -0.31}, {"member": "NH₃", "note": "M and X stay bonded.", "r²SCAN+rVV10": -0.49, "r²SCAN": -0.15, "rev-vdW-DF2": -0.31, "PBE0-D3(BJ)": -0.46}, {"member": "H₂O", "note": "M and X stay bonded.", "r²SCAN+rVV10": -1.95, "r²SCAN": -1.67, "rev-vdW-DF2": -1.73, "PBE0-D3(BJ)": -1.79}, {"member": "CH₃OH", "note": "M and X stay bonded.", "r²SCAN+rVV10": -1.16, "r²SCAN": -0.66, "rev-vdW-DF2": -0.92, "PBE0-D3(BJ)": -1.03}, {"member": "HF", "note": "M and X stay bonded.", "r²SCAN+rVV10": -2.69, "r²SCAN": -2.47, "rev-vdW-DF2": -2.45, "PBE0-D3(BJ)": -2.46}, {"member": "H₂S", "note": "M and X stay bonded.", "r²SCAN+rVV10": -1.21, "r²SCAN": -0.77, "rev-vdW-DF2": -0.99, "PBE0-D3(BJ)": -1.3}, {"member": "HCl", "note": "M and X stay bonded.", "r²SCAN+rVV10": -1.95, "r²SCAN": -1.58, "rev-vdW-DF2": -1.7, "PBE0-D3(BJ)": -1.93}, {"member": "HBr", "note": "M and X stay bonded.", "r²SCAN+rVV10": -1.97, "r²SCAN": -1.54, "rev-vdW-DF2": -1.71, "PBE0-D3(BJ)": -2.04}], "agreement": {"margin": 0.1, "all methods": {"on_each_member's_sign": {"agree": 7, "disagree": 0, "too_close_to_tell": 1}, "on_each_pair's_order": {"agree": 23, "disagree": 1, "too_close_to_tell": 4}}, "r²SCAN against r²SCAN+rVV10": {"on_each_member's_sign": {"agree": 7, "disagree": 0, "too_close_to_tell": 1}, "on_each_pair's_order": {"agree": 23, "disagree": 0, "too_close_to_tell": 5}, "mean_difference": 0.341, "mean_absolute_difference_as_percent_of_the_mean_size": 23.4, "mean_absolute_difference_in_changes_between_members_as_percent_of_their_mean_size": 14.6}, "rev-vdW-DF2 against r²SCAN+rVV10": {"on_each_member's_sign": {"agree": 8, "disagree": 0}, "on_each_pair's_order": {"agree": 24, "disagree": 0, "too_close_to_tell": 4}, "mean_difference": 0.215, "mean_absolute_difference_as_percent_of_the_mean_size": 14.8, "mean_absolute_difference_in_changes_between_members_as_percent_of_their_mean_size": 5.4}, "PBE0-D3(BJ) against r²SCAN+rVV10": {"on_each_member's_sign": {"agree": 8, "disagree": 0}, "on_each_pair's_order": {"agree": 24, "disagree": 0, "too_close_to_tell": 4}, "mean_difference": 0.0425, "mean_absolute_difference_as_percent_of_the_mean_size": 6.9, "mean_absolute_difference_in_changes_between_members_as_percent_of_their_mean_size": 14.5}}}, {"quantity": "a typical top over the free gas, in eV", "methods_and_checks": ["Plane-wave PAW DFT in VASP 6.6.1, at Γ, in periodic amorphous cells with no surface, which a learned potential quenched or annealed and DFT relaxed. The learned potential PET-MAD searched the bonds, and r²SCAN+rVV10 repeated a few. The other methods are single points at its structures. A molecule H–Y splits across a bond M–X, to give M–Y and X–H. It reacts, with no second one to help it, and energies have no zero-point term. A top is a path's highest saddle, and its barrier counts from the lowest minimum found before it, inside the film. A lowest value is among the few bonds that DFT repeated, and a typical one is a mean over about three near the potential's median. Energies over the free gas include the strain of making room in a cell of fixed volume, which a surface would spare, and which can outweigh the bonds' own energies in a dense film or for a large molecule. At a metal, Y usually ends among several cations, of which M is only one and needn't be the nearest, so a film's different bonds can give much the same products. In a silicate X may have no second Si, so that the reaction there cuts no bridge between two Si. These reactions missed our thin check against measurements: the lowest energies of reaction were about 1.1 eV (530%) too low, the measured ones lay between our lowest and typical ones, and one of three orders was wrong. In small molecules all four functionals put such tops about 0.2 eV (15%) under CCSD(T)'s, so their agreement doesn't bound the error. A typical value is also unsure by about 0.2 eV (11 to 27%), from the choice of bonds. In films with a metal, a harder search moved values by up to 0.4 eV (about half their size), and a large molecule's typical ones by far more."], "members": [{"member": "H₂", "note": "It's over 3 bonds. The potential found a path of this reaction's own at only 11 of 24 random bonds. M and X stay bonded at 2 of them.", "r²SCAN+rVV10": 1.95, "r²SCAN": 2.08, "rev-vdW-DF2": 2.03, "PBE0-D3(BJ)": 1.83}, {"member": "NH₃", "note": "It's over 3 bonds. M and X stay bonded at 1 of them. A doubt at one of them: With the gas taken from the path's start, the film relaxes to a form 0.28 eV over its first, so energies over the bare film may be too high by as much, and the barrier off by as much. The path's own end is only 0.01 eV under its top, so the way on to the products' lowest form may pass higher. A doubt at one of them: The path's own end is only 0.16 eV under its top, so the way on to the products' lowest form may pass higher. A doubt at one of them: With the gas taken from the path's start, the film relaxes to a form 1.56 eV over its first, so energies over the bare film may be too high by as much, and the barrier off by as much. The path's own end is only 0.02 eV under its top, so the way on to the products' lowest form may pass higher.", "r²SCAN+rVV10": 1.56, "r²SCAN": 1.89, "rev-vdW-DF2": 1.68, "PBE0-D3(BJ)": 1.58}, {"member": "H₂O", "note": "It's over 3 bonds. The potential found a path of this reaction's own at only 14 of 24 random bonds. M and X stay bonded at 1 of them. A doubt at one of them: The path's own end is only 0.18 eV under its top, so the way on to the products' lowest form may pass higher.", "r²SCAN+rVV10": 0.22, "r²SCAN": 0.47, "rev-vdW-DF2": 0.42, "PBE0-D3(BJ)": 0.25}, {"member": "CH₃OH", "note": "It's over 2 bonds. Of the 3 typical bonds studied, the molecule falls apart from a start with the bond already open at 1.", "r²SCAN+rVV10": 1.74, "r²SCAN": 2.23, "rev-vdW-DF2": 1.94, "PBE0-D3(BJ)": 1.7}, {"member": "HF", "note": "Of the 3 typical bonds studied, the molecule falls apart from a start with the bond already open at 1 and falls apart with no barrier once it's put there at 2."}, {"member": "H₂S", "note": "Of the 2 typical bonds studied, the molecule splits at another bond first at 1."}, {"member": "HCl", "note": "Of the 3 typical bonds studied, the molecule falls apart with no barrier once it's put there at 2 and falls apart from a start with the bond already open at 1."}, {"member": "HBr", "note": "Of the 3 typical bonds studied, the molecule falls apart with no barrier once it's put there at 2 and falls apart from a start with the bond already open at 1."}], "agreement": {"margin": 0.1, "all methods": {"on_each_member's_sign": {"agree": 4, "disagree": 0}, "on_each_pair's_order": {"agree": 5, "disagree": 1}}, "r²SCAN against r²SCAN+rVV10": {"on_each_member's_sign": {"agree": 4, "disagree": 0}, "on_each_pair's_order": {"agree": 5, "disagree": 1}, "mean_difference": 0.3, "mean_absolute_difference_as_percent_of_the_mean_size": 21.9, "mean_absolute_difference_in_changes_between_members_as_percent_of_their_mean_size": 21.6}, "rev-vdW-DF2 against r²SCAN+rVV10": {"on_each_member's_sign": {"agree": 4, "disagree": 0}, "on_each_pair's_order": {"agree": 5, "disagree": 0, "too_close_to_tell": 1}, "mean_difference": 0.15, "mean_absolute_difference_as_percent_of_the_mean_size": 11.0, "mean_absolute_difference_in_changes_between_members_as_percent_of_their_mean_size": 8.2}, "PBE0-D3(BJ) against r²SCAN+rVV10": {"on_each_member's_sign": {"agree": 4, "disagree": 0}, "on_each_pair's_order": {"agree": 6, "disagree": 0}, "mean_difference": -0.0275, "mean_absolute_difference_as_percent_of_the_mean_size": 3.8, "mean_absolute_difference_in_changes_between_members_as_percent_of_their_mean_size": 9.5}}}, {"quantity": "a typical energy of reaction, in eV"}]}